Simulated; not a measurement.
{"formula": "NiGa4Al", "space_group": "I4/mcm", "property": "Bader charges", "method": {"name": "r²SCAN, with Bader's analysis of the density", "program": "our DFT code", "known_error": "In our tests on over 100 crystals, our DFT code's and VASP's mean charges of an element differed by 0.01 e in the median, and by about 0.3 e at most, in perchlorates, where our DFT code's match a calculation with all the electrons."}, "notes": ["A Bader charge is not an oxidation state: in a salt it's usually smaller, and in an alloy it also counts how the atoms share the space.", "Our own script averages the atoms' charges, and gives any maximum of the density on a bond between two like atoms of a non-metal or metalloid to those atoms.", "Electrons between the atoms, as in an electride, count as an atom's unless the density has a maximum there."], "values": {"mean_charges_e": {"Ni": -1.2, "Ga": -0.07, "Al": 1.48}, "mean_basin_volumes_Å3": {"Ni": 16.1, "Ga": 17.0, "Al": 9.1}}, "structure": {"cell": {"a": 6.212, "c": 9.666}, "sites": [["Ni", "4a", 0, 0, 0.25], ["Ga", "16l", 0.1514, 0.6514, 0.1423], ["Al", "4c", 0, 0, 0]], "relaxed_in": "r²SCAN", "starting_structure": "a calculated one from the Alexandria database"}, "ground_state": {"method": "r²SCAN", "program": "our DFT code", "energy_above_hull_meV_per_atom": 48, "magnetic_order": "none"}, "run_times": {"this_property": ["Our DFT code, r²SCAN single point with Bader charges (12 atoms, 8×8×8 k-mesh): 53 s on 4 vCPUs (AMD EPYC)."]}}